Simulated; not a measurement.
{"formula": "BaSr2CaSb2O", "space_group": "I4mm", "property": "phonon spectrum", "method": {"name": "harmonic phonons by finite displacements in r²SCAN+rVV10", "program": "The DFT code for the forces and phonopy 4.13 for the interpolation, with our own scripts for the force constants and sums", "known_error": "In our tests of r²SCAN on insulators without moments, the highest optical frequency at Γ, without any longitudinal shift, was typically 1.3% from the measured one (91 crystals) and the entropy at 298 K 1.2% (62), with nine in ten within about 6 and 4%, but one soft polar mode was 30% too low."}, "notes": ["The force constants are from frozen waves at 4 distinct wavevectors, on a superlattice that is at least 9 Å across.", "The LO–TO splitting is from Born charges and ε∞ found by perturbation theory with r²SCAN.", "The optical frequencies at Γ are without the shift of the longitudinal modes.", "On a superlattice under 10 Å across the displacements may be off by 5% or more, since it has few of the long waves on which they rest.", "The sums over the modes are given whether or not the crystal survives to each temperature, and leave out anharmonicity and thermal expansion.", "An instability between the calculated wavevectors could be missed, as could a weak one to a uniform strain.", "The Debye temperature is that of a Debye spectrum with the same mean frequency, and can lie far from the usual one, which rests on the sound waves.", "The dispersion's lines are in the reciprocal axes of the conventional cell, and run from Γ up to the wave that doubles the primitive cell. A point with * is interpolated, which is least sure for the lowest branches, and can make a real mode imaginary. At ζ = 0 the longitudinal modes have their shift for that direction. On a superlattice under 10 Å across, a low mode with * can be off by half or more, as one was in our test of HfVGe.", "Wavevectors q are in the reciprocal axes of the conventional cell.", "The values leave out spin–orbit coupling.", "The remaining notes are on the crystal's structure and ground state.", "The gap in r²SCAN+rVV10 is typically 20 to 30% too narrow, by our tests.", "With spin–orbit coupling a gap in r²SCAN+rVV10 is usually too narrow, so it needn't be nearer the real one than the gap without."], "values": {"has_imaginary_modes": false, "highest_frequency_cm-1": 382, "optical_frequencies_at_gamma_cm-1": [57, 57, 96, 96, 96, 97, 100, 100, 106, 114, 114, 140, 163, 163, 197, 292, 292, 302], "highest_longitudinal_frequency_at_gamma_cm-1": 337, "frequencies_at_zone_boundary_cm-1": {"q = (0, 0, 1)": [28, 28, 52, 52, 56, 75, 94, 94, 97, 101, 101, 114, 114, 120, 155, 164, 164, 199, 292, 292, 332], "q = (1/2, 1/2, 0)": [57, 64, 69, 69, 73, 75, 86, 98, 99, 100, 108, 109, 130, 136, 137, 147, 175, 223, 280, 366, 366], "q = (1/2, 0, 1/2)": [61, 64, 69, 71, 71, 88, 93, 94, 96, 106, 113, 127, 129, 140, 145, 154, 169, 194, 282, 298, 382]}, "dispersion_cm-1": {"(ζ, 0, 0)": {"ζ = 0": [0, 0, 0, 57, 58, 96, 96, 97, 98, 100, 106, 114, 114, 129, 140, 163, 171, 197, 292, 302, 332], "ζ = 1/4*": [38, 43, 65, 65, 72, 81, 88, 96, 97, 98, 114, 118, 131, 135, 144, 156, 170, 196, 292, 295, 358], "ζ = 1/2*": [58, 68, 69, 70, 71, 88, 92, 94, 96, 106, 113, 129, 130, 137, 145, 154, 169, 194, 282, 298, 382], "ζ = 3/4*": [41, 50, 60, 62, 70, 85, 91, 94, 96, 100, 108, 119, 122, 143, 146, 157, 169, 193, 295, 300, 348], "ζ = 1": [28, 28, 52, 52, 56, 75, 94, 94, 97, 101, 101, 114, 114, 120, 155, 164, 164, 199, 292, 292, 332]}, "(ζ, ζ, 0)": {"ζ = 0": [0, 0, 0, 57, 58, 96, 96, 97, 98, 100, 106, 114, 114, 129, 140, 163, 171, 197, 292, 302, 332], "ζ = 1/8*": [27, 29, 50, 61, 67, 84, 90, 95, 101, 105, 105, 120, 123, 132, 141, 158, 173, 197, 296, 303, 340], "ζ = 1/4*": [49, 51, 67, 71, 76, 78, 92, 94, 101, 102, 106, 125, 127, 134, 144, 154, 172, 201, 286, 330, 353], "ζ = 3/8*": [59, 62, 67, 69, 77, 78, 87, 95, 100, 106, 106, 114, 129, 133, 138, 158, 170, 215, 281, 355, 363], "ζ = 1/2": [57, 64, 69, 69, 73, 75, 86, 98, 99, 100, 108, 109, 130, 136, 137, 147, 175, 223, 280, 366, 366]}, "(0, 0, ζ)": {"ζ = 0": [0, 0, 0, 57, 57, 96, 96, 97, 100, 100, 100, 112, 114, 114, 159, 163, 163, 198, 292, 292, 337], "ζ = 1/4*": [10, 10, 17, 57, 57, 96, 96, 97, 97, 100, 100, 114, 114, 114, 158, 163, 163, 198, 292, 292, 336], "ζ = 1/2*": [19, 19, 34, 55, 55, 90, 95, 95, 97, 100, 100, 114, 114, 116, 157, 163, 163, 198, 292, 292, 334], "ζ = 3/4*": [26, 26, 48, 53, 53, 81, 94, 94, 97, 101, 101, 114, 114, 119, 156, 164, 164, 199, 292, 292, 332], "ζ = 1": [28, 28, 52, 52, 56, 75, 94, 94, 97, 101, 101, 114, 114, 120, 155, 164, 164, 199, 292, 292, 332]}}, "density_of_states": {"bin_width_cm-1": 20, "percent_of_modes": [0, 2, 7, 17, 18, 13, 10, 9, 5, 3, 2, 0, 0, 0, 5, 2, 1, 2, 3, 0]}, "mean_frequency_cm-1": 138, "mean_frequency_by_element_cm-1": {"Ba": 82, "Sr": 125, "Ca": 140, "Sb": 94, "O": 308}, "debye_temperature_of_the_mean_frequency_K": 265, "widest_gap_cm-1": 56, "branch_groups": [{"branches": 17, "range_cm-1": [0, 175], "kinetic_energy_percent": {"Sb": 35, "Sr": 32, "Ba": 18, "Ca": 14}}, {"branches": 1, "range_cm-1": [192, 223], "kinetic_energy_percent": {"Sr": 49, "Ca": 42}}, {"branches": 3, "range_cm-1": [279, 382], "kinetic_energy_percent": {"O": 92}}], "zero_point_energy_meV_per_atom": 25.7, "vibrational_free_energy_meV_per_atom": {"50 K": 25, "100 K": 19, "200 K": -6, "298 K": -42, "600 K": -195, "1000 K": -458}, "vibrational_entropy_J_per_K_mol_atoms": {"50 K": 6.0, "100 K": 16.1, "200 K": 30.4, "298 K": 39.7, "600 K": 56.6, "1000 K": 69.3}, "isochoric_heat_capacity_J_per_K_mol_atoms": {"50 K": 10.8, "100 K": 18.1, "200 K": 22.5, "298 K": 23.8, "600 K": 24.6, "1000 K": 24.8}, "isochoric_specific_heat_at_298_K_J_per_g_K": 0.272, "mean_on_site_force_constant_N_per_m": {"Ba": 62, "Sr": 93, "Ca": 53, "Sb": 70, "O": 93}, "rms_displacement_along_one_axis_at_298_K_Å": {"Ba": 0.108, "Sr": 0.1, "Ca": 0.127, "Sb": 0.101, "O": 0.102}, "rms_displacement_along_one_axis_at_0_K_Å": {"Ba": 0.041, "Sr": 0.043, "Ca": 0.06, "Sb": 0.041, "O": 0.062}, "rms_displacement_by_axis_at_298_K_Å": {"Ba": {"c": 0.103, "perpendicular to c": 0.11}, "Sr": {"c": 0.116, "perpendicular to c": 0.09}, "Ca": {"c": 0.107, "perpendicular to c": 0.136}, "Sb": {"c": 0.099, "perpendicular to c": 0.103}, "O": {"c": 0.121, "perpendicular to c": 0.09}}}, "structure": {"cell": {"a": 4.958, "c": 17.539}, "sites": [["Ba", "2a", 0, 0, 0], ["Sr", "4b", 0, 0.5, 0.182], ["Ca", "2a", 0, 0, 0.336], ["Sb", "2a", 0, 0, 0.5421], ["Sb", "2a", 0, 0, 0.8123], ["O", "2a", 0, 0, 0.2039]], "relaxed_in": "r²SCAN+rVV10", "starting_structure": "a calculated one from the Open Quantum Materials Database"}, "ground_state": {"method": "r²SCAN+rVV10", "program": "dft", "energy_above_hull_meV_per_atom": 80, "magnetic_order": "none"}, "notes_on_the_results": {"notes": ["The zone's boundary is listed only where a wave doubles the cell. The softest mode there has 44% of its kinetic energy on Sb, 30% on Sr and 22% on Ba, and moves the atoms mostly perpendicular to c."]}, "run_times": {"this_property": ["r²SCAN+rVV10 single point (7 atoms, 200 k-points): 10 s on 4 vCPUs (AMD EPYC).", "r²SCAN+rVV10 single point, 39 runs: from 10 s (7 atoms, 200 k-points) to 49 s (14 atoms, 100 k-points) on 16 vCPUs, summing to 12 min.", "r²SCAN DFPT permittivity and Born charges with their ground state (7 atoms, 100 k-points, 600-point k-mesh for the density and further k-points of its own for the field's response): 55 s on 16 vCPUs (AMD EPYC).", "phonopy, phonon spectrum and thermal properties from given force constants (7 atoms): 2 s on 4 vCPUs (Intel Xeon).", "phonopy, phonon density of states from given force constants (7 atoms): 2 s on 4 vCPUs (Intel Xeon).", "phonopy, phonon dispersion from given force constants (7 atoms): 3 s on 4 vCPUs (Intel Xeon).", "Together these used 3.5 vCPU-hours."]}}